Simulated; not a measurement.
{"material": "amorphous SiO₂/largely crystalline HfO₂ with an oxide layer of 75% Y and 25% Sc", "family": "dipole layers between amorphous silica and largely crystalline hafnia", "design": {"dopant": "Y", "codopant": "Sc", "share": 25}, "added_cations_1e14_per_cm2": {"Sc": 1.81, "Y": 5.44}, "method": "Learned potentials made this structure. NEP89 quenched the two films, and PET-MAD relaxed them, and then, with every mass set to 25 u, melted the middle of the stack at 5000 K, held it at 3200 K for 4.5 ps, cooled it to 1400 K in 9 ps and then to 100 K, and relaxed it. r²SCAN at 500 eV (PAW, Γ point, dipole correction) then relaxed it for up to 12 steps, towards 0.12 eV/Å. Atoms tagged 0 stayed where the potentials put them, and those tagged 2 moved as one body. The undoped stacks' and crystalline oxides' values were calculated beforehand in the DFT code, with the same PAW files. A threshold shift is the vacuum step of a blank, which is the same stack with a layer of HfO₂, less this stack's.", "check_against_measurements": "This method missed its check: for six elements, differences between mean shifts were 0.32 V off, where 0.25 was allowed and predicting no change gives 0.44. That supports a large change's direction, and not its size. The other quantities are unchecked. Measured with Sc alone, in other stacks: −0.05 V for a whole film of its oxide, with fixed charge taken out (Adachi et al., ECS Transactions 11(4), 157, 2007). Measured with Y alone, in other stacks: −0.14 V for 0.1 nm of its oxide, and −0.22 V for 0.7 nm (Zheng et al., IEEE Transactions on Electron Devices, 2022).", "limits": "There is no silicon channel, gate metal or fixed charge, and the layer was put at the interface by hand. The potentials have no explicit long-range electrostatics. PET-MAD's energies favour large dipoles more than r²SCAN's do, so it probably exaggerates differences between layers. The slab's free faces can set its gap. The melt's height is fixed by an assumed volume for each oxide, which the added thickness mostly repeats.", "note": "This is one small glass. Its step scatters from glass to glass by 0.6 to 1.2 V, depending on the layer, so only the mean of many is a prediction. A state's shares are as the DFT code divides it among the atoms, and another division would give other shares.", "zero_of_the_shifts": "The blank only adds HfO₂ to HfO₂, which should shift nothing, yet its vacuum step lies 0.26 ± 0.05 V from that of the stack with no layer, for an unknown cause. So the zero of these shifts is unsure by about that much, and those from the blank were mostly more negative than the measured ones.", "threshold_shift_of_all_cells_V": {"mean": -0.371, "standard_error": 0.071, "cells": 128, "mean_from_the_stack_with_no_layer": -0.106}, "r2SCAN": {"vacuum_step_hafnia_less_silica_eV": -1.356, "slab_gap_eV": 4.061, "highest_filled_state_shares": {"O": 0.96, "Si": 0.03, "Hf": 0.0, "Y": 0.01, "Sc": 0.01}, "lowest_empty_state_shares": {"O": 0.4, "Si": 0.0, "Hf": 0.6, "Y": 0.0, "Sc": 0.0}, "threshold_shift_V": -0.229, "largest_force_left_eV_per_angstrom": 0.053, "dopants": {"Sc": {"effective_coordination_number": 4.34, "oxygen_bond_angstrom": 2.044, "share_of_its_oxygens_on_Si": 0.89, "share_of_its_oxygens_on_Hf": 0.11}, "Y": {"effective_coordination_number": 5.75, "oxygen_bond_angstrom": 2.279, "share_of_its_oxygens_on_Si": 0.52, "share_of_its_oxygens_on_Hf": 0.64}}, "Si_O_Si_bridges": 38, "oxygens_on_one_Si": 21, "O_O_bonds": 0}, "structure_from_the_learned_potentials": {"cell_angstrom": [10.5, 10.5, 29.0], "elements": "O O Si O O O O Si O O O Si O O O Si O Si Si O O O O O O O Si O Si Si O O O Si O O Si O Si O Si O O O O Si O O Si O Si O O O O Si O O Si O O Si Si O O Si Si O Si Si O O O Hf O Hf O Hf Hf Hf Hf Hf O O O O O Hf O O O O O O O Hf O Hf O Hf O Hf O O Hf O Hf O Hf O O O Hf O O O O Hf O O O O O Hf O Hf Hf O O O Hf O Hf O O O O Hf O Hf O O O O O O Y Sc Y Sc O O O Y O Y Y O O Y O O O O", "tags": "01110110011110011111010011011001010100000110011000001100011110110000110111122212122222121112121122212221112212111122212212121121121111112222212111111111111111111111", "positions_angstrom": [[8.967, 6.445, 8.286], [2.337, 4.272, 18.073], [7.019, 3.017, 13.99], [5.024, 6.675, 9.895], [9.405, 0.626, 8.172], [2.92, 2.509, 14.606], [9.332, 4.761, 10.41], [9.169, 3.607, 6.417], [5.308, 5.463, 5.458], [6.834, 2.512, 15.606], [7.396, 5.18, 16.2], [0.523, 5.871, 14.113], [6.9, 4.559, 13.624], [7.286, 8.563, 8.05], [1.901, 3.538, 7.699], [3.108, 1.255, 15.588], [9.917, 5.623, 12.942], [2.026, 4.338, 9.094], [8.983, 0.066, 9.624], [9.959, 0.698, 10.693], [4.008, 9.13, 7.539], [3.596, 4.725, 9.255], [6.119, 5.39, 7.891], [0.86, 5.498, 8.959], [2.639, 9.925, 9.964], [0.386, 2.274, 12.727], [3.455, 10.267, 8.534], [5.758, 2.169, 13.41], [5.99, 7.786, 10.558], [6.698, 5.622, 6.339], [3.082, 10.198, 5.377], [7.395, 0.389, 9.856], [2.336, 0.606, 7.71], [8.82, 5.892, 16.485], [7.866, 4.524, 5.992], [0.435, 8.678, 16.134], [9.377, 0.523, 6.545], [7.292, 7.122, 5.983], [1.704, 3.716, 6.096], [3.676, 7.601, 5.243], [1.979, 0.696, 6.115], [1.28, 7.267, 13.991], [0.021, 2.764, 15.368], [3.804, 6.419, 7.423], [4.608, 0.813, 9.057], [4.663, 2.283, 12.183], [5.686, 10.467, 11.952], [8.884, 2.026, 6.093], [8.414, 7.812, 8.96], [9.402, 3.874, 8.002], [4.685, 5.792, 8.614], [0.396, 0.261, 5.968], [1.512, 3.442, 10.375], [5.337, 9.178, 10.049], [2.661, 4.949, 5.533], [9.754, 5.168, 8.907], [0.123, 4.007, 5.735], [3.857, 3.698, 12.551], [6.118, 1.104, 16.128], [6.13, 7.181, 14.694], [7.548, 7.358, 10.28], [7.172, 8.71, 6.416], [3.174, 3.995, 14.019], [3.411, 1.172, 12.059], [8.358, 9.813, 6.047], [4.127, 9.036, 5.922], [3.829, 6.07, 5.84], [2.122, 2.226, 5.54], [9.978, 1.957, 14.089], [5.827, 0.559, 10.294], [5.762, 9.239, 5.75], [9.397, 8.954, 9.494], [9.102, 9.789, 17.879], [9.085, 9.4, 15.52], [7.414, 1.658, 19.66], [3.978, 9.396, 22.222], [0.477, 5.514, 23.702], [2.225, 1.559, 23.326], [2.405, 8.542, 15.008], [7.474, 4.152, 22.232], [5.691, 5.701, 19.574], [2.227, 6.811, 23.33], [9.216, 5.562, 21.75], [7.478, 7.959, 23.757], [9.214, 0.311, 21.739], [0.476, 7.957, 23.753], [3.995, 9.656, 20.13], [0.476, 4.148, 22.228], [7.567, 9.657, 20.087], [5.855, 6.972, 17.845], [1.761, 7.112, 18.502], [5.729, 8.281, 21.941], [3.71, 8.938, 13.494], [2.225, 5.561, 21.747], [4.008, 6.76, 19.793], [0.491, 8.621, 18.177], [7.474, 2.706, 23.755], [7.476, 9.398, 22.222], [9.223, 3.035, 21.938], [9.128, 5.695, 19.725], [9.225, 8.281, 21.938], [0.475, 9.396, 22.224], [7.47, 0.264, 23.696], [0.432, 4.742, 20.085], [7.537, 8.321, 18.489], [0.46, 9.705, 20.027], [9.222, 1.561, 23.324], [5.724, 3.035, 21.941], [2.241, 0.44, 19.656], [5.727, 5.563, 21.749], [3.984, 1.624, 19.614], [8.479, 7.476, 16.727], [5.4, 6.035, 16.018], [10.101, 5.768, 15.475], [3.978, 0.262, 23.695], [2.228, 3.032, 21.936], [0.476, 2.705, 23.748], [9.225, 0.712, 19.433], [5.723, 0.312, 21.737], [3.976, 7.956, 23.753], [9.586, 7.476, 19.092], [2.226, 8.282, 21.938], [2.228, 9.745, 18.064], [5.728, 6.81, 23.335], [5.884, 9.532, 18.179], [3.962, 3.104, 18.287], [5.724, 1.557, 23.325], [2.789, 1.88, 17.075], [4.007, 4.265, 20.074], [0.468, 0.264, 23.695], [5.796, 0.444, 19.603], [9.171, 2.02, 17.859], [2.295, 5.573, 19.622], [1.676, 4.708, 13.805], [7.469, 4.397, 19.924], [0.707, 1.68, 19.308], [7.473, 5.515, 23.712], [9.225, 6.812, 23.334], [3.973, 2.704, 23.755], [3.976, 4.148, 22.229], [2.223, 0.309, 21.742], [5.417, 4.433, 17.871], [3.976, 5.514, 23.704], [7.324, 6.894, 19.886], [9.791, 0.397, 14.491], [8.508, 2.527, 13.566], [7.467, 3.268, 17.891], [0.004, 4.066, 11.791], [3.954, 8.314, 18.292], [3.866, 9.674, 11.654], [5.743, 1.653, 17.644], [8.28, 8.466, 13.993], [9.317, 4.942, 17.773], [0.545, 2.996, 17.41], [5.563, 2.171, 10.832], [7.637, 6.488, 13.1], [1.454, 1.287, 10.912], [7.088, 10.363, 15.71], [4.087, 4.818, 15.068], [6.005, 9.237, 13.873], [3.72, 7.577, 16.156], [2.201, 0.019, 15.218], [5.975, 7.684, 12.165], [4.678, 0.68, 15.483]]}, "structure_after_r2SCAN": {"cell_angstrom": [10.5, 10.5, 29.0], "elements": "O O Si O O O O Si O O O Si O O O Si O Si Si O O O O O O O Si O Si Si O O O Si O O Si O Si O Si O O O O Si O O Si O Si O O O O Si O O Si O O Si Si O O Si Si O Si Si O O O Hf O Hf O Hf Hf Hf Hf Hf O O O O O Hf O O O O O O O Hf O Hf O Hf O Hf O O Hf O Hf O Hf O O O Hf O O O O Hf O O O O O Hf O Hf Hf O O O Hf O Hf O O O O Hf O Hf O O O O O O Y Sc Y Sc O O O Y O Y Y O O Y O O O O", "tags": "01110110011110011111010011011001010100000110011000001100011110110000110111122212122222121112121122212221112212111122212212121121121111112222212111111111111111111111", "positions_angstrom": [[8.967, 6.445, 8.286], [2.494, 4.498, 17.862], [7.117, 3.234, 13.797], [5.016, 6.697, 9.881], [9.405, 0.626, 8.172], [3.033, 2.754, 14.43], [9.319, 4.786, 10.406], [9.169, 3.607, 6.417], [5.308, 5.463, 5.458], [6.946, 2.713, 15.405], [7.554, 5.356, 16.013], [0.654, 6.106, 13.913], [6.979, 4.775, 13.448], [7.286, 8.563, 8.05], [1.901, 3.538, 7.699], [3.204, 1.481, 15.387], [10.022, 5.874, 12.774], [2.033, 4.353, 9.078], [9.013, 0.067, 9.623], [9.985, 0.68, 10.707], [4.008, 9.13, 7.539], [3.602, 4.726, 9.25], [6.119, 5.39, 7.891], [0.86, 5.498, 8.959], [2.637, 9.933, 9.948], [0.501, 2.385, 12.643], [3.455, 10.267, 8.534], [5.873, 2.366, 13.214], [5.974, 7.827, 10.51], [6.698, 5.622, 6.339], [3.082, 10.198, 5.377], [7.431, 0.419, 9.792], [2.336, 0.606, 7.71], [8.972, 6.081, 16.282], [7.866, 4.524, 5.992], [0.559, 8.887, 15.945], [9.377, 0.523, 6.545], [7.292, 7.122, 5.983], [1.704, 3.716, 6.096], [3.676, 7.601, 5.243], [1.979, 0.696, 6.115], [1.449, 7.48, 13.809], [0.104, 3.016, 15.219], [3.804, 6.419, 7.423], [4.608, 0.813, 9.057], [4.748, 2.45, 12.006], [5.754, 10.602, 11.845], [8.884, 2.026, 6.093], [8.414, 7.812, 8.96], [9.402, 3.874, 8.002], [4.685, 5.792, 8.614], [0.396, 0.261, 5.968], [1.517, 3.472, 10.354], [5.359, 9.213, 9.983], [2.661, 4.949, 5.533], [9.754, 5.168, 8.907], [0.123, 4.007, 5.735], [3.97, 3.884, 12.341], [6.224, 1.313, 15.932], [6.312, 7.376, 14.577], [7.542, 7.362, 10.284], [7.172, 8.71, 6.416], [3.277, 4.219, 13.79], [3.505, 1.332, 11.916], [8.358, 9.813, 6.047], [4.127, 9.036, 5.922], [3.829, 6.07, 5.84], [2.122, 2.226, 5.54], [10.064, 2.16, 13.981], [5.882, 0.66, 10.218], [5.762, 9.239, 5.75], [9.396, 8.948, 9.503], [9.234, 9.988, 17.67], [9.182, 9.58, 15.354], [7.553, 1.868, 19.452], [4.134, 9.618, 22.007], [0.633, 5.736, 23.487], [2.382, 1.781, 23.11], [2.509, 8.756, 14.891], [7.63, 4.374, 22.017], [5.842, 5.901, 19.361], [2.383, 7.033, 23.115], [9.373, 5.784, 21.535], [7.635, 8.181, 23.542], [9.37, 0.533, 21.524], [0.632, 8.179, 23.538], [4.139, 9.872, 19.92], [0.632, 4.37, 22.012], [7.725, 9.871, 19.878], [6.002, 7.169, 17.654], [1.903, 7.327, 18.315], [5.885, 8.503, 21.726], [3.82, 9.132, 13.41], [2.381, 5.783, 21.532], [4.161, 6.955, 19.591], [0.63, 8.828, 17.985], [7.63, 2.928, 23.54], [7.632, 9.62, 22.007], [9.379, 3.257, 21.723], [9.276, 5.902, 19.518], [9.382, 8.503, 21.723], [0.631, 9.618, 22.009], [7.627, 0.486, 23.481], [0.584, 4.945, 19.871], [7.677, 8.517, 18.3], [0.612, 9.915, 19.813], [9.378, 1.783, 23.109], [5.881, 3.257, 21.726], [2.389, 0.647, 19.436], [5.884, 5.785, 21.534], [4.12, 1.833, 19.404], [8.622, 7.662, 16.542], [5.517, 6.226, 15.83], [10.273, 5.988, 15.297], [4.134, 0.484, 23.48], [2.384, 3.254, 21.72], [0.633, 2.927, 23.533], [9.361, 0.916, 19.23], [5.88, 0.534, 21.522], [4.133, 8.178, 23.538], [9.725, 7.687, 18.904], [2.383, 8.504, 21.723], [2.379, 9.946, 17.839], [5.884, 7.032, 23.12], [6.028, 9.736, 17.988], [4.102, 3.314, 18.081], [5.88, 1.779, 23.11], [2.905, 2.091, 16.884], [4.165, 4.466, 19.858], [0.624, 0.486, 23.48], [5.935, 0.66, 19.393], [9.318, 2.219, 17.673], [2.443, 5.783, 19.411], [1.764, 4.909, 13.546], [7.62, 4.607, 19.701], [0.857, 1.891, 19.117], [7.629, 5.737, 23.497], [9.381, 7.034, 23.119], [4.129, 2.926, 23.54], [4.132, 4.37, 22.014], [2.379, 0.531, 21.527], [5.554, 4.631, 17.642], [4.132, 5.736, 23.489], [7.472, 7.099, 19.694], [9.855, 0.618, 14.39], [8.634, 2.78, 13.386], [7.619, 3.474, 17.671], [0.058, 4.183, 11.766], [4.104, 8.515, 18.107], [3.934, 9.791, 11.562], [5.879, 1.86, 17.451], [8.397, 8.677, 13.805], [9.482, 5.144, 17.574], [0.682, 3.236, 17.25], [5.652, 2.293, 10.664], [7.756, 6.688, 12.901], [1.468, 1.334, 10.879], [7.188, 10.56, 15.543], [4.171, 5.083, 14.819], [6.103, 9.404, 13.756], [3.866, 7.782, 15.984], [2.288, 0.255, 14.996], [5.965, 7.808, 12.114], [4.776, 0.905, 15.299]]}, "run_times": ["melt and quench of 2 cells with the learned potential PET-MAD, 64 runs (164 atoms): 2,374 to 6,176 s each on 4 vCPUs (AMD EPYC, Intel Xeon).", "r²SCAN relaxation, 128 runs (164 atoms): 116 to 1,543 s each on 16 vCPUs (AMD EPYC, Intel Xeon).", "HSE06 single point, 4 runs (164 atoms): 417 to 856 s each on 16 vCPUs (AMD EPYC, Intel Xeon)."]}